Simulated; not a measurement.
{"formula": "YAuSi", "space_group": "P6_3/mmc", "property": "electron–phonon coupling and superconductivity", "method": {"name": "An attempt at harmonic phonons and their coupling to the electrons by linear response in r²SCAN, without spin–orbit coupling", "program": "dft", "known_error": "In our tests, several metals that have been made had an imaginary phonon in PBEsol, and of the 48 that didn't, three had one in r²SCAN."}, "notes": ["The remaining notes are on the crystal's structure and ground state.", "A measured crystal that otherwise matches it is reported with a distortion to a lower symmetry, which the calculated one lacks."], "values": {"electron_phonon_coupling_lambda": null, "superconducting_temperature_K": null}, "structure": {"cell": {"a": 4.247, "c": 7.947}, "sites": [["Y", "2a", 0, 0, 0], ["Au", "2c", "1/3", "2/3", 0.25], ["Si", "2d", "1/3", "2/3", 0.75]], "relaxed_in": "r²SCAN", "starting_structure": "a measured one from the Crystallography Open Database"}, "ground_state": {"method": "r²SCAN", "program": "dft", "energy_above_hull_meV_per_atom": 0, "magnetic_order": "none"}, "notes_on_the_results": {"notes": ["No value is given. In r²SCAN it has an imaginary harmonic phonon, of 4.7i meV at Γ. The crystal may distort, or be held by its atoms' own motion, or the functional may be wrong. A mode this small can also come from too few k-points. In that phonon, Si has 89% of the atoms' mean square displacement. That displacement is 100% along c. Of the mean square motion between Si and its nearest neighbours (Au), nearly all is across the bonds. The run stops at the first phonon past about 2.5i meV, so any that it hadn't reached may be more strongly imaginary. Spin–orbit coupling is left out, which may matter with Au.", "The remaining notes are on the crystal's structure and ground state.", "The crystal's relaxation began in space group P6_3mc with 6 atoms in the primitive cell, and ended within 0.03 Å of the higher symmetry of space group P6_3/mmc."]}, "run_times": {"this_property": ["r²SCAN single point, 2 runs (6 atoms): 8 s (81 k-points) and 10 s (1,008 k-points) on 4 vCPUs (AMD EPYC).", "r²SCAN relaxation (6 atoms, 405 k-points, 3 steps): 15 s on 4 vCPUs (AMD EPYC).", "r²SCAN DFPT electron–phonon coupling with its ground state, Boltzmann resistivity and Eliashberg equations, stopped early after an imaginary phonon (6 atoms, 486 k-points, 18-point q-mesh): 82 s on 60 vCPUs (Intel Xeon).", "Together these used 84 vCPU-minutes."]}}